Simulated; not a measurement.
{"formula": "Ba2NiO4", "space_group": "I4/mmm", "property": "magnetic ordering temperature, exchange couplings and magnons", "method": {"name": "r²SCAN linear response, with a classical Monte Carlo", "program": "The DFT code and UppASD 6.0.2"}, "notes": ["The spins are turned slightly, with all the electrons free to relax, and the energy is mapped on E = −Σ J e·e over pairs of unit vectors, so a positive J favours parallel spins.", "The response leaves out the U with which the crystal was relaxed.", "The Curie–Weiss temperature is much rougher than an ordering temperature, and can have the wrong sign where couplings compete.", "A coupling's neighbours are the number of such pairs that an atom of its first site has, on average.", "An element's sites are numbered as they come in the structure.", "The remaining notes are on the crystal's structure and ground state.", "r²SCAN+U can choose the wrong magnetic order, or give one to a crystal that really has none."], "caution": "Some of these results are doubtful; see the notes after them.", "structure": {"cell": {"a": 3.988, "c": 13.015}, "sites": [["Ba", "4e", 0, 0, 0.3586], ["Ni", "2a", 0, 0, 0], ["O", "4c", 0, 0.5, 0], ["O", "4e", 0, 0, 0.1478]], "relaxed_in": "r²SCAN+U (U = 2.4 eV on Ni)", "starting_structure": "a calculated one from the Alexandria database"}, "values": {"curie_temperature_K": 354, "mean_field_temperature_K": 579, "curie_weiss_temperature_K": 579, "model_keeps_the_order": true, "magnon_bandwidth_meV": 726, "mean_spins_by_hirshfeld_partitioning_μB": {"Ni": 0.7}, "chief_couplings": [{"pair": "Ni–Ni", "distance_Å": 3.99, "neighbours": 4, "J_meV": 34.1}, {"pair": "Ni–Ni", "distance_Å": 5.64, "neighbours": 4, "J_meV": -2.2}, {"pair": "Ni–Ni", "distance_Å": 7.09, "neighbours": 8, "J_meV": 0.15}, {"pair": "Ni–Ni", "distance_Å": 7.98, "neighbours": 4, "J_meV": 7.1}, {"pair": "Ni–Ni", "distance_Å": 8.92, "neighbours": 8, "J_meV": -1.7}]}, "ground_state": {"method": "r²SCAN+U", "program": "dft", "energy_above_hull_meV_per_atom": 64, "magnetic_order": "ferrimagnetic"}, "notes_on_the_results": {"notes": ["An oxide or a halide without a gap is often a false metal, whose couplings can be far from the real crystal's.", "In this calculation it is a metal. The moments on O1 (0.16 μB) and O2 (0.17 μB) count as induced, and not as spins. Induced moments are by Hirshfeld's partitioning. The spins of Ni are given the atoms' own moments, by Hirshfeld's partitioning, since the DFT code's figure for the moment that turns with each is much smaller, or of the other sign. The magnons depend on that choice, and are rough.", "All of one atom's couplings add up to: Ni +150 meV. The model fades them out between 12 and 24 Å, and each sum is of the faded ones, though the chief couplings are given whole.", "In the model this order is stable against every small turn, so no spiral, canting or other order lies lower.", "Moments this small change their size as they turn, which the model leaves out, so the temperatures may be wrong by a factor of two or more.", "The magnons are from linear spin-wave theory without anisotropy, and the stiffness D of ħω = Dq² is 20700 meV Å², the geometric mean of three principal values that run from 4400 to 45000. That is an exchange stiffness A of 3.0 pJ/m. The stiffness is for the crystal's own net moment, which is 0.05 times the sum of the model's spins. With the two so far apart, neither stiffness is given as a value. The higher magnons would be broadened by the electrons' spin flips. The model holds these small moments at a fixed size, so its magnons may be far off.", "The response is on a k-mesh of 1,125 points, with a smearing of 0.1 eV.", "A metal's distant couplings converge slowly. In our test on 142 metals of up to 16 atoms, by the force theorem, a k-mesh 1.5 times as fine, with the couplings faded out by 36 Å, changed the mean-field temperature by a median 1%. It changed those stiffnesses and magnon speeds that we would give as values by a median 3%, and one in ten by over 14%, and it reversed the order's stability against small turns in 9 of the metals.", "The remaining notes are on the crystal's structure and ground state.", "The crystal comes out as a metal with its U, which suits insulators: a U favours moments, and an order of charges or orbitals that would open a gap can be missed."]}, "run_times": {"this_property": ["r²SCAN single point (7 atoms, 147 k-points, spin-polarised, light settings): 9 s on 4 vCPUs (AMD EPYC).", "r²SCAN single point with exchange couplings (7 atoms, 1,125 k-points, spin-polarised): 9.2 min on 4 vCPUs (Intel Xeon).", "UppASD, classical Heisenberg Monte Carlo temperature scan with the model's ground state and spin waves (1 spin and 281 couplings per cell, supercells of some thousands of spins): 4.7 min on 2 vCPUs (Intel Xeon).", "Together these used 47 vCPU-minutes."]}}